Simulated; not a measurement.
{"material": "amorphous SiO₂/largely crystalline HfO₂ with an oxide layer of 75% Pm and 25% Sn", "family": "dipole layers between amorphous silica and largely crystalline hafnia", "design": {"dopant": "Sn", "codopant": "Pm", "share": 75}, "added_cations_1e14_per_cm2": {"Pm": 5.44, "Sn": 1.81}, "method": "Learned potentials made this structure. NEP89 quenched the two films, and PET-MAD relaxed them, and then, with every mass set to 25 u, melted the middle of the stack at 5000 K, held it at 3200 K for 4.5 ps, cooled it to 1400 K in 9 ps and then to 100 K, and relaxed it. r²SCAN in our DFT code at 500 eV (PAW, Γ point, dipole correction) then relaxed it for up to 12 steps, towards 0.12 eV/Å. Atoms tagged 0 stayed where the potentials put them, and those tagged 2 moved as one body. The undoped stacks' and crystalline oxides' values were calculated beforehand in our DFT code, with the same PAW files. A threshold shift is the vacuum step of a blank, which is the same stack with a layer of HfO₂, less this stack's. The learned potential is poor for open 4f shells, so it melted La in place of Pm, and only the DFT relaxation tells the two apart. There Pm is trivalent, with its 4f electrons held in the core, so their levels are left out of the gap.", "check_against_measurements": "This method missed its check: for six elements, differences between mean shifts were 0.32 V off, where 0.25 was allowed and predicting no change gives 0.44. That supports a large change's direction, and not its size. The other quantities are unchecked. No measured shift was compared for Pm. No measured shift was compared for Sn.", "limits": "There is no silicon channel, gate metal or fixed charge, and the layer was put at the interface by hand. The potentials have no explicit long-range electrostatics. PET-MAD's energies favour large dipoles more than r²SCAN's do, so it probably exaggerates differences between layers. The slab's free faces can set its gap. The melt's height is fixed by an assumed volume for each oxide, which the added thickness mostly repeats.", "note": "This is one small glass. Its step scatters from glass to glass by 0.6 to 1.2 V, depending on the layer, so only the mean of many is a prediction. A state's shares are as our DFT code divides it among the atoms, and another division would give other shares.", "caution": "Some of these results are doubtful; see the notes after them.", "zero_of_the_shifts": "The blank only adds HfO₂ to HfO₂, which should shift nothing, yet its vacuum step lies 0.26 ± 0.05 V from that of the stack with no layer, for an unknown cause. So the zero of these shifts is unsure by about that much, and those from the blank were mostly more negative than the measured ones.", "threshold_shift_of_all_cells_V": {"mean": -0.425, "standard_error": 0.08, "cells": 123, "mean_from_the_stack_with_no_layer": -0.168}, "r2SCAN": {"vacuum_step_hafnia_less_silica_eV": -0.451, "slab_gap_eV": 3.629, "highest_filled_state_shares": {"Si": 0.0, "O": 0.94, "Hf": 0.05, "Sn": 0.0, "Pm": 0.0}, "lowest_empty_state_shares": {"Si": 0.02, "O": 0.6, "Hf": 0.11, "Sn": 0.24, "Pm": 0.04}, "threshold_shift_V": -1.089, "largest_force_left_eV_per_angstrom": 0.112, "dopants": {"Pm": {"effective_coordination_number": 5.57, "oxygen_bond_angstrom": 2.382, "share_of_its_oxygens_on_Si": 0.43, "share_of_its_oxygens_on_Hf": 0.6}, "Sn": {"effective_coordination_number": 4.4, "oxygen_bond_angstrom": 1.993, "share_of_its_oxygens_on_Si": 0.33, "share_of_its_oxygens_on_Hf": 0.44}}, "Si_O_Si_bridges": 41, "oxygens_on_one_Si": 14, "O_O_bonds": 0}, "structure_from_the_learned_potentials": {"cell_angstrom": [10.5, 10.5, 30.0], "elements": "Si O Si O O O O Si Si Si O Si Si O O O O O Si O O O Si Si O O Si O O Si Si O Si O O O O O Si O O Si O O O O O Si Si O O O O Si Si O O O O O O Si Si O O O O Si O Si O O O Hf Hf O Hf Hf O Hf Hf O O O O O O O O O Hf Hf Hf O O O O O O O Hf Hf Hf Hf O O O O Hf O O O Hf O O Hf O O O O O Hf O O O O O Hf O O O O Hf O Hf Hf Hf Hf O O O O O Hf O O O Sn O Pm Pm Pm Pm O O O Pm O O O O O Pm Sn O", "tags": "111110010000110110011101010101100001001110000101001011000001110010111011222111211211211111222111121211121212111112122212112122121112111112111221111111111111111111111", "positions_angstrom": [[6.448, 7.013, 9.869], [8.782, 7.957, 16.204], [2.652, 2.583, 10.417], [8.563, 9.462, 12.404], [7.118, 0.474, 9.894], [4.228, 0.771, 6.27], [3.615, 0.023, 8.625], [0.206, 6.76, 10.393], [8.544, 1.323, 6.386], [1.654, 8.799, 6.89], [7.317, 7.693, 6.367], [6.32, 3.353, 6.422], [9.756, 5.274, 12.933], [6.641, 3.281, 10.678], [10.498, 6.438, 8.811], [6.769, 8.353, 10.756], [0.035, 5.571, 11.507], [3.289, 8.769, 6.721], [4.272, 9.977, 7.24], [7.028, 7.397, 13.319], [2.244, 1.182, 14.159], [3.254, 3.421, 14.582], [1.027, 1.058, 6.102], [5.624, 3.192, 9.384], [3.034, 5.487, 8.287], [4.273, 2.393, 9.952], [7.544, 6.204, 7.01], [9.639, 7.915, 10.726], [8.376, 9.32, 8.25], [2.908, 7.214, 11.551], [6.826, 4.521, 11.759], [3.107, 3.1, 7.396], [0.102, 6.146, 7.232], [7.594, 2.522, 5.838], [7.888, 10.376, 5.97], [6.08, 9.841, 12.755], [9.104, 5.886, 6.703], [1.35, 9.315, 8.432], [3.211, 2.291, 13.422], [9.748, 0.004, 10.204], [3.642, 5.863, 10.948], [2.081, 4.222, 7.932], [1.308, 1.248, 7.707], [0.946, 4.78, 6.924], [2.177, 1.953, 5.323], [3.685, 8.644, 11.573], [8.712, 1.345, 8.03], [7.157, 8.666, 12.392], [7.343, 9.203, 6.97], [6.665, 4.953, 6.43], [5.831, 4.492, 13.039], [1.139, 9.95, 5.843], [2.431, 6.966, 13.066], [4.113, 5.847, 9.402], [8.544, 0.18, 9.154], [5.803, 9.532, 7.362], [6.145, 2.661, 7.901], [0.892, 7.412, 6.582], [7.179, 6.339, 8.589], [8.292, 4.754, 12.399], [1.795, 3.59, 9.456], [9.845, 9.384, 11.411], [2.012, 0.276, 8.818], [4.918, 3.121, 5.585], [2.6, 2.89, 11.989], [10.025, 1.533, 5.741], [2.058, 1.048, 10.234], [9.979, 7.315, 15.31], [5.167, 4.682, 9.099], [3.613, 2.255, 6.096], [4.934, 7.255, 9.246], [0.11, 10.186, 17.618], [2.076, 9.524, 22.828], [9.082, 7.853, 23.958], [0.343, 5.416, 22.35], [0.448, 6.24, 20.445], [9.125, 2.526, 21.783], [8.936, 10.139, 16.21], [9.092, 4.427, 22.855], [5.808, 1.745, 17.545], [5.54, 7.134, 19.866], [7.333, 6.608, 24.086], [6.177, 2.213, 19.586], [7.27, 0.988, 21.555], [5.581, 1.461, 23.532], [0.496, 6.303, 16.076], [7.28, 5.975, 20.386], [7.325, 3.078, 17.304], [0.69, 9.589, 12.194], [6.829, 8.7, 20.192], [3.824, 0.125, 23.365], [7.325, 0.125, 23.377], [5.58, 7.861, 23.952], [3.907, 8.531, 19.953], [3.861, 3.485, 21.109], [1.69, 4.118, 19.275], [1.227, 7.336, 18.328], [3.835, 9.047, 24.668], [9.097, 1.959, 19.746], [9.083, 1.457, 23.548], [3.63, 4.31, 18.844], [9.063, 3.272, 15.39], [3.394, 10.474, 19.529], [3.843, 5.42, 22.348], [3.667, 6.022, 20.304], [2.082, 1.461, 23.53], [7.633, 0.243, 17.658], [2.072, 6.954, 22.151], [7.424, 4.055, 19.078], [3.972, 0.908, 21.424], [0.273, 1.003, 21.578], [5.615, 4.902, 18.911], [2.043, 2.509, 21.637], [5.593, 4.433, 22.845], [7.301, 9.99, 15.068], [0.322, 0.123, 23.375], [5.573, 6.953, 22.146], [3.833, 6.606, 24.089], [9.132, 9.752, 19.882], [0.328, 9.043, 24.677], [1.688, 7.358, 10.49], [7.268, 0.062, 19.69], [7.322, 9.046, 24.677], [0.245, 3.591, 16.74], [2.092, 4.431, 22.847], [0.333, 6.602, 24.095], [7.39, 3.572, 21.235], [7.348, 5.417, 22.348], [9.133, 5.126, 18.593], [9.768, 1.331, 15.6], [3.996, 2.619, 17.775], [5.582, 9.526, 22.816], [6.29, 0.957, 14.154], [1.984, 1.525, 19.74], [0.597, 5.155, 17.979], [0.092, 0.554, 19.532], [5.609, 2.496, 21.69], [2.079, 7.856, 23.957], [5.278, 0.044, 18.668], [8.053, 5.048, 15.4], [0.328, 3.499, 21.419], [9.086, 6.95, 22.15], [9.076, 9.52, 22.831], [2.092, 7.538, 20.2], [0.368, 8.796, 15.23], [1.517, 9.455, 19.99], [10.254, 4.088, 13.911], [1.542, 8.822, 17.008], [2.786, 10.337, 17.552], [1.993, 2.059, 16.374], [8.987, 7.425, 19.767], [5.104, 10.459, 10.76], [5.383, 8.765, 16.388], [5.868, 7.492, 18.001], [5.18, 0.92, 15.796], [3.009, 8.267, 15.76], [2.322, 9.388, 13.602], [7.556, 2.384, 14.342], [4.575, 1.478, 12.965], [5.075, 6.559, 15.273], [2.785, 5.175, 17.279], [6.516, 5.884, 10.976], [2.858, 5.757, 15.039], [6.601, 5.774, 14.385], [9.735, 6.7, 13.792]]}, "structure_after_r2SCAN": {"cell_angstrom": [10.5, 10.5, 30.0], "elements": "Si O Si O O O O Si Si Si O Si Si O O O O O Si O O O Si Si O O Si O O Si Si O Si O O O O O Si O O Si O O O O O Si Si O O O O Si Si O O O O O O Si Si O O O O Si O Si O O O Hf Hf O Hf Hf O Hf Hf O O O O O O O O O Hf Hf Hf O O O O O O O Hf Hf Hf Hf O O O O Hf O O O Hf O O Hf O O O O O Hf O O O O O Hf O O O O Hf O Hf Hf Hf Hf O O O O O Hf O O O Sn O Pm Pm Pm Pm O O O Pm O O O O O Pm Sn O", "tags": "111110010000110110011101010101100001001110000101001011000001110010111011222111211211211111222111121211121212111112122212112122121112111112111221111111111111111111111", "positions_angstrom": [[6.444, 7.001, 9.854], [9.269, 7.791, 16.17], [2.704, 2.557, 10.407], [8.579, 9.575, 12.283], [7.126, 0.477, 9.902], [4.228, 0.771, 6.27], [3.615, 0.023, 8.625], [0.286, 6.782, 10.361], [8.544, 1.323, 6.386], [1.654, 8.799, 6.89], [7.317, 7.693, 6.367], [6.32, 3.353, 6.422], [9.91, 5.188, 12.782], [6.691, 3.286, 10.644], [10.498, 6.438, 8.811], [6.808, 8.355, 10.674], [0.193, 5.524, 11.377], [3.289, 8.769, 6.721], [4.272, 9.977, 7.24], [7.323, 7.35, 13.178], [2.658, 1.026, 14.11], [3.511, 3.352, 14.504], [1.027, 1.058, 6.102], [5.65, 3.168, 9.387], [3.034, 5.487, 8.287], [4.32, 2.324, 9.932], [7.544, 6.204, 7.01], [9.726, 7.925, 10.756], [8.376, 9.32, 8.25], [2.971, 7.22, 11.47], [6.909, 4.522, 11.718], [3.107, 3.1, 7.396], [0.102, 6.146, 7.232], [7.594, 2.522, 5.838], [7.888, 10.376, 5.97], [6.084, 9.711, 12.684], [9.104, 5.886, 6.703], [1.35, 9.315, 8.432], [3.476, 2.228, 13.338], [9.804, 0.014, 10.131], [3.688, 5.847, 10.923], [2.081, 4.222, 7.932], [1.308, 1.248, 7.707], [0.946, 4.78, 6.924], [2.177, 1.953, 5.323], [3.729, 8.669, 11.497], [8.712, 1.345, 8.03], [7.253, 8.64, 12.287], [7.343, 9.203, 6.97], [6.665, 4.953, 6.43], [6.002, 4.496, 13.056], [1.139, 9.95, 5.843], [2.498, 6.959, 12.977], [4.139, 5.823, 9.374], [8.544, 0.18, 9.154], [5.803, 9.532, 7.362], [6.145, 2.661, 7.901], [0.892, 7.412, 6.582], [7.179, 6.339, 8.589], [8.418, 4.781, 12.224], [1.846, 3.579, 9.464], [9.914, 9.43, 11.366], [2.012, 0.276, 8.818], [4.918, 3.121, 5.585], [2.729, 2.841, 11.984], [10.025, 1.533, 5.741], [2.071, 1.045, 10.23], [10.362, 7.151, 15.141], [5.164, 4.641, 9.074], [3.613, 2.255, 6.096], [4.941, 7.235, 9.205], [0.756, 10.388, 17.135], [2.591, 9.395, 22.44], [9.597, 7.724, 23.57], [0.858, 5.287, 21.961], [0.968, 6.065, 20.063], [9.644, 2.395, 21.413], [9.261, 9.98, 15.898], [9.606, 4.298, 22.467], [6.325, 1.637, 17.266], [6.053, 7.007, 19.454], [7.847, 6.479, 23.698], [6.653, 2.186, 19.233], [7.764, 0.836, 21.158], [6.095, 1.331, 23.144], [0.952, 6.105, 15.745], [7.802, 5.83, 19.993], [7.87, 2.945, 16.975], [0.751, 9.667, 12.139], [7.43, 8.492, 19.814], [4.338, -0.004, 22.977], [7.839, -0.005, 22.988], [6.094, 7.732, 23.563], [4.414, 8.39, 19.689], [4.372, 3.37, 20.726], [2.204, 3.887, 18.874], [1.533, 7.308, 18.009], [4.349, 8.918, 24.28], [9.588, 1.774, 19.407], [9.597, 1.328, 23.16], [4.123, 4.257, 18.47], [9.328, 3.089, 15.186], [3.93, 10.311, 19.238], [4.357, 5.29, 21.96], [4.159, 5.892, 19.921], [2.596, 1.332, 23.142], [8.101, 0.231, 17.351], [2.586, 6.825, 21.763], [7.908, 3.974, 18.741], [4.468, 0.805, 21.055], [0.805, 0.876, 21.192], [6.124, 4.844, 18.486], [2.558, 2.388, 21.231], [6.108, 4.304, 22.457], [7.547, 9.835, 14.889], [0.836, -0.006, 22.987], [6.088, 6.824, 21.757], [4.347, 6.477, 23.7], [9.703, 9.519, 19.303], [0.843, 8.914, 24.288], [1.77, 7.391, 10.397], [7.831, -0.146, 19.337], [7.836, 8.916, 24.288], [0.706, 3.345, 16.458], [2.606, 4.302, 22.458], [0.848, 6.473, 23.707], [7.912, 3.443, 20.877], [7.862, 5.288, 21.96], [9.625, 5.022, 18.248], [9.922, 1.147, 15.167], [4.49, 2.552, 17.438], [6.096, 9.396, 22.428], [6.562, 0.857, 13.939], [2.505, 1.365, 19.302], [1.07, 4.945, 17.61], [0.608, 0.431, 19.157], [6.114, 2.38, 21.312], [2.593, 7.727, 23.568], [5.816, -0.062, 18.404], [8.361, 4.953, 15.243], [0.839, 3.366, 21.034], [9.6, 6.82, 21.762], [9.591, 9.391, 22.442], [2.584, 7.404, 19.817], [0.684, 8.654, 14.984], [2.034, 9.331, 19.635], [10.408, 3.941, 13.657], [1.938, 8.78, 16.725], [3.44, 10.078, 17.235], [2.528, 1.898, 16.294], [9.528, 7.219, 19.403], [5.143, 10.459, 10.747], [5.496, 8.799, 16.098], [6.193, 7.504, 17.625], [5.498, 0.829, 15.579], [3.303, 8.203, 15.398], [2.415, 9.328, 13.448], [7.768, 2.324, 14.106], [4.847, 1.495, 12.761], [5.341, 6.611, 15.052], [3.237, 5.237, 17.007], [6.483, 5.877, 10.962], [3.261, 5.713, 14.776], [6.917, 5.779, 14.324], [9.939, 6.598, 13.655]]}, "notes_on_the_results": {"known_limit": "Where our DFT code holds a lanthanide's 4f shell in the core, it uses pslibrary's PAW files with an added f projector. That projector was set by agreement with VASP, so a repeat in VASP isn't wholly independent. "}, "run_times": ["melt and quench of 2 cells with the learned potential PET-MAD, 64 runs (165 atoms): 2,199 to 6,314 s each on 4 vCPUs (AMD EPYC, Intel Xeon).", "r²SCAN relaxation in our DFT code, 126 runs (165 atoms): 157 to 1,215 s each on 16 vCPUs (AMD EPYC, Intel Xeon).", "HSE06 single point in our DFT code, 4 runs (165 atoms): 413 to 1,012 s each on 16 vCPUs (AMD EPYC, Intel Xeon)."]}